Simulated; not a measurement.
{"formula": "CdZrWO6", "space_group": "P4_2nm", "property": "band gap", "method": {"name": "HSE06, without phonons or spin–orbit coupling, but for the values that name the coupling", "program": "dft", "known_error": "In our tests on 25 oxides of early transition metals to which it gave 2 to 4 eV, HSE06 missed the measured gap, mostly an edge of absorption, by 0.4 eV on average, and was usually too wide."}, "notes": ["HSE06's band edges were sought on its k-mesh, at points where the ground state's bands lie at or near their edges, and where its own levels pointed to a narrower gap. So a place that symmetry doesn't fix is usually taken from those bands, and is only rough.", "The change that spin–orbit coupling makes to the gap is from HSE06 made self-consistent with it.", "Coordinates of k are in the reciprocal axes of the conventional cell."], "structure": {"cell": {"a": 4.881, "c": 9.562}, "sites": [["Cd", "2a", 0, 0, 0], ["Zr", "2a", 0, 0, 0.3303], ["W", "2a", 0, 0, 0.6654], ["O", "4c", 0.1788, 0.1788, 0.5101], ["O", "4c", 0.2009, 0.2009, 0.8043], ["O", "4c", 0.2234, 0.2234, 0.1802]], "relaxed_in": "r²SCAN", "starting_structure": "a calculated one from the Alexandria database"}, "values": {"band_gap_eV": 3.76, "gap_type": "indirect", "valence_top_at": "Γ", "conduction_bottom_at": "near k = (0.3, 0, 0)", "least_direct_gap_eV": 3.81, "least_direct_gap_at": "Γ", "band_gap_with_spin_orbit_eV": 3.73, "least_direct_gap_with_spin_orbit_eV": 3.79}, "ground_state": {"method": "r²SCAN", "program": "dft", "energy_above_hull_meV_per_atom": 86, "band_gap_eV": 2.75, "band_gap_with_spin_orbit_eV": 2.72, "magnetic_order": "none"}, "run_times": {"this_property": ["HSE06 single point with band energies, 2 runs (18 atoms): 9 s (18 k-points, bands at 1 k-point) and 66 s (75 k-points, bands at 7 k-points) on 16 vCPUs.", "HSE06+SOC single point with band energies (18 atoms, 18 k-points, bands at 1 k-point): 2.4 min on 16 vCPUs (Intel Xeon).", "Together these used 58 vCPU-minutes."]}}